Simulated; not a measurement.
{"formula": "LaCrMoO6", "space_group": "P-31c", "property": "effective masses", "method": {"name": "r²SCAN+U without spin–orbit coupling or phonons, as the bare bands' conductivity masses, averaged over each edge's carriers at 300 K", "program": "The DFT code and BoltzTraP2 26.3.1"}, "notes": ["A carrier's mass is the harmonic mean over directions.", "The distance to the next band is the least at one k-point, among the states within 0.1 eV of the edge.", "A density-of-states mass is that of one band with both spins which would hold as many carriers.", "The moments are held in their order, which a real crystal may have lost at 300 K. Another order, even of nearly the same energy, can halve or double a heavy mass.", "These masses can depend strongly on the U, and with the same U two codes differed by a quarter in one of our tests. Real carriers in such a crystal may hop as small polarons, which are left out.", "Coordinates of k are in the reciprocal axes of the conventional cell.", "The remaining notes are on the crystal's structure and ground state.", "In our tests on oxides, the gap in r²SCAN with a U missed measured ones by 0.5 eV on average, and was about as often too wide as too narrow.", "r²SCAN+U can choose the wrong magnetic order, or give one to a crystal that really has none."], "caution": "Some of these results are doubtful; see the notes after them.", "structure": {"cell": {"a": 5.152, "c": 10.308}, "sites": [["La", "2b", 0, 0, 0], ["Cr", "2c", "1/3", "2/3", 0.25], ["Mo", "2d", "2/3", "1/3", 0.25], ["O", "12i", 0.0083, 0.3792, 0.6456]], "relaxed_in": "r²SCAN+U (U = 1 eV on Cr and 2.7 eV on Mo)", "starting_structure": "a calculated one from the Open Quantum Materials Database"}, "values": {"electron_mass_mₑ": 2.6, "electron_masses_by_direction_mₑ": {"in the ab plane": 2.9, "along c": 2.0}, "electron_density_of_states_mass_mₑ": 1.4, "effective_density_of_conduction_states_at_300_K_per_cm3": 4.2e+19, "conduction_bottom_at": "Γ", "distance_to_the_next_conduction_band_of_its_spin_eV": 0.13, "distance_to_the_conduction_bottom_of_the_other_spin_eV": 0.19, "hole_mass_mₑ": 3.5, "hole_masses_by_direction_mₑ": {"in the ab plane": 3.2, "along c": 4.2}, "hole_density_of_states_mass_mₑ": 5.1, "effective_density_of_valence_states_at_300_K_per_cm3": 2.9e+20, "valence_top_at": "near k = (0.65, −0.29, 0.34)", "distance_to_the_next_valence_band_of_its_spin_eV": 0.0, "distance_to_the_valence_top_of_the_other_spin_eV": 1.39}, "ground_state": {"method": "r²SCAN+U", "program": "dft", "energy_above_hull_meV_per_atom": 51, "magnetic_order": "ferromagnetic", "kind_of_order_is_decided_in_this_method": false}, "notes_on_the_results": {"notes": ["The gap of these bands, 1.60 eV, is well under HSE06's, 2.68, but HSE06 can overstate the gaps of such compounds, so either may be the nearer.", "The remaining notes are on the crystal's structure and ground state.", "The magnetic order is undecided, since the lowest states are too close to rank with confidence.", "The gap depends on the order: in r²SCAN+U and on the same k-points, another state, with opposed spins and no net moment, has a gap that is 0.13 eV wider."], "on_the_method": {"known_error": "We have no test on magnets or on bands as narrow as its holes', whose masses depend strongly on the functional and the U, and whose real carriers often hop as small polarons."}}, "run_times": {"this_property": ["r²SCAN+U single point with band energies, 6 runs (18 atoms, 196 k-points, spin-polarised): from 10 s (bands at 1 k-point) to 51 s (bands at 320 k-points) on 16 vCPUs (AMD EPYC), summing to 2.9 min.", "BoltzTraP2, band interpolation and Boltzmann transport (18 atoms, 16 bands, 241 irreducible k-points): 9 s on 4 vCPUs (Intel Xeon).", "Together these used 47 vCPU-minutes."]}}